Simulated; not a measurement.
{"formula": "Mg5CuAg6", "space_group": "Immm", "property": "plasma frequency and Fermi velocity", "method": {"name": "r²SCAN", "program": "The DFT code and BoltzTraP2 26.3.1", "known_error": "In our tests on 28 metals, its plasma frequencies missed the measured ones by 13% in the median and were mostly too high, most of all in the magnets Fe and FeSn, at 1.7 and 2.6 times the measured."}, "notes": ["BoltzTraP2 interpolated the bands from 3306 irreducible k-points. The sums over the Fermi surface are at 300 K, without spin–orbit coupling. The plasma frequency is Drude's, unscreened. All electrons are taken to have one mean free path λ, which isn't calculated. Correlations that make electrons heavier are left out."], "values": {"plasma_frequency_eV": 7.31, "rms_fermi_velocity_1e5_m_per_s": 11.4, "resistivity_times_mean_free_path_1e-16_ohm_m2": 11.0, "lowest_plasma_frequency_eV": 6.85, "highest_plasma_frequency_eV": 7.74, "resistivity_times_mean_free_path_along_best_axis_1e-16_ohm_m2": 9.89, "resistivity_times_mean_free_path_along_worst_axis_1e-16_ohm_m2": 12.3}, "structure": {"cell": {"a": 4.615, "b": 6.506, "c": 13.863}, "sites": [["Mg", "2a", 0, 0, 0], ["Mg", "4i", 0, 0, 0.3273], ["Mg", "4j", 0.5, 0, 0.166], ["Cu", "2d", 0.5, 0, 0.5], ["Ag", "4h", 0, 0.2323, 0.5], ["Ag", "8l", 0, 0.2602, 0.1587]], "relaxed_in": "r²SCAN", "starting_structure": "a calculated one from the Alexandria database"}, "ground_state": {"method": "r²SCAN", "program": "dft", "energy_above_hull_meV_per_atom": 32, "magnetic_order": "none"}, "notes_on_the_results": {"notes": ["The plasma frequency is 7.74 eV along a, 7.31 along b and 6.85 along c, with a root mean square of 7.31. On their own k-mesh, these sums have 0.27 states per eV and atom at the Fermi level.", "The resistivity times λ is 9.89 × 10⁻¹⁶ Ω m² along a, 11.1 along b and 12.3 along c, with a harmonic mean of 11.0."]}, "run_times": {"this_property": ["r²SCAN single point with band energies, 13 runs (12 atoms, 192 k-points): from 11 s (bands at 66 k-points) to 37 s (bands at 827 k-points) on 16 vCPUs (AMD EPYC), summing to 5.3 min.", "BoltzTraP2, band interpolation and Boltzmann transport, 4 runs (12 atoms, 7 bands): from 10 s (159 irreducible k-points) to 15 s (1,178 irreducible k-points) on 4 vCPUs (AMD EPYC), summing to 51 s.", "BoltzTraP2, band interpolation and Boltzmann transport (12 atoms, 7 bands, 3,306 irreducible k-points): 41 s on 32 vCPUs (AMD EPYC).", "Together these used 1.8 vCPU-hours."]}}